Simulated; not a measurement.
{"what": "The passage of one HF molecule from the gas through monolayer h-BN with a ten-atom hole (two fused rings) whose 8 rim atoms each carry one H.", "series": ["Gases through monolayer h-BN with a ten-atom hole (two fused rings) whose 8 rim atoms each carry one H (the gas changes)", "HF through openings in monolayer h-BN (the opening changes)", "HF through sheets with a ten-atom hole (two fused rings) whose 8 rim atoms each carry one H (the sheet changes)"], "method": "Plane-wave PAW DFT in VASP 6.6.1, with Gaussian smearing of 0.01 eV, and a correction of the energy for the cell's dipole. Structures, and every value that names no other method, are from r²SCAN+rVV10 on Γ alone, at its own lattice constant. Structures, paths and vibrations are on quicker settings (450 eV, coarser grids and softer datasets), and the values under energies are single points at 500 eV. At each minimum and top the next lower total moment was tried too. So was the next higher, if the free guest and the empty sheet have that much, if moments were opposed, or if the gap for turning a spin was under 1.2 eV. Where a low-lying state had two or more unpaired electrons on separate atoms, one start with those opposed was tried as well. The values of HSE06+D3(BJ), rev-vdW-DF2, RPBE+D3(0) are single points at those structures, from r²SCAN+rVV10's lowest spin state and any of another total within 0.4 eV, and not their own minima or saddles. D3 is added by the library dftd3, with no three-body term. The periodic cell is neutral, with one guest, and the sheet free-standing, with no substrate or field. Spin is collinear, with no spin–orbit coupling. Energies are static, with no zero-point or thermal terms, except where they say so.", "search": "The learned potential PET-MAD-S 1.6 proposed the structures. It relaxed the gas from 36 random places and turns within the sheet, each at a fixed height and within 3.3 Å of the defect's middle, and from ten above it. From 2 of the lowest of those in which the gas and the sheet stayed whole, it pulled the gas out to both sides, which gave 2 whole ways through. r²SCAN+rVV10 followed the lowest from end to end, by our own optimiser: each image was relaxed across the path, with a spring to its proposed place, and the saddles of any highest humps were then converged with no spring. A saddle's order was tested only in the gas's own vibrations. Minima were relaxed in r²SCAN+rVV10 with every atom free and the cell fixed. No way was tried on which the gas comes out in pieces or changes atoms with the sheet, and reactions weren't searched for, so a lower route or minimum may exist.", "lab_check": "This kind missed four of its five marks against measurements, in r²SCAN+rVV10, one of them only for want of two rates. The barriers out of bilayer silica's cage for Ar, Kr and Xe are 1% under, 11% over and 22% over those that we infer from release temperatures on Ru (Zhong et al., Adv. Funct. Mater. 29, 1806583), so their rise from Ar to Xe is 57% too steep. Ten wells on graphene are 19% deeper in all than values scaled from graphite's, and neon's twice as deep. Three wells' heights are within 4%. Of twelve measured limits on rates through perfect sheets, ten are met, and for two we have no rate. We found no measured barrier for a known vacancy, boundary or hole, so those are unchecked.", "known_errors": "The search can miss a lower path or minimum. Eight random cases were searched again, harder and from another seed: seven gave the same within 2 meV, and one a top 16% higher. In cells 1.8 times as large, three cases on graphene and h-BN had tops and wells within 7%. The other functionals are at the main one's lattice constant, so part of their spread is strain. In graphene and h-BN, RPBE gains about 0.8 eV for each Å by which the sheet's bonds lengthen in all, which can be most of a low barrier, and rev-vdW-DF2 a third of that. On the chalcogenides that turns the relaxations' noise into up to 0.01 eV, or all of helium's well. ", "definitions": "Energies count from the free, relaxed gas and the empty sheet, unless they say otherwise. The path runs from above the sheet to below it. A height is that of the gas's centre of mass over the sheet's middle plane, as that lies about the opening. A well is a minimum in which the gas is whole, and none of its atoms lies within 1.2 times their covalent radii's sum of one of the sheet's. A minimum that fails that test counts as bonded, but for a noble gas's. The energy that is simply called the well's is that of the lowest before the path's first hump, or where the faces are alike or, as here, a flat sheet buckles by under 0.3 Å, of any deeper one after its last, whose mirror image would come first. One within the opening is any between the first and last humps, and can lie outside the sheet. The contacts are the shortest, and the tightest for the atoms' covalent radii, and needn't be whole shells. An element's widening is the mean move, away from the gas and within the sheet's plane, of its atom that is nearest to the gas and any up to 0.3 Å further. A tilt is the angle of the line from its F to its H from the upward normal.", "empty_sheet": {"cell": "B43N43H8", "lattice_constant_A": 2.498, "faces_are_alike": false, "widest_straight_channel_radius_to_the_nuclei_A": 2.17, "buckling_A": 0.24, "cell_moment_muB": 0, "gap_between_the_cells_levels_at_Γ_eV": {"r²SCAN+rVV10": 4.91, "HSE06+D3(BJ)": 5.62}, "about": "This is the lowest form that was found from starts near the plain cut. One whose atoms have hopped to other sites could be lower.", "largest_move_as_the_opening_relaxed_A": 0.45}, "free_gas": {"bonds_A": ["F–H 0.928"], "moment_muB": 0}, "outcome": "In r²SCAN+rVV10 the top lies under the free gas, so it's a barrier only to a molecule that has settled in a well.", "energies": {"top_over_the_free_gas_eV": {"r²SCAN+rVV10": -0.299, "HSE06+D3(BJ)": -0.201, "rev-vdW-DF2": -0.24, "RPBE+D3(0)": -0.243}, "well_over_the_free_gas_eV": {"r²SCAN+rVV10": -0.35, "HSE06+D3(BJ)": -0.25, "rev-vdW-DF2": -0.31, "RPBE+D3(0)": -0.33}, "top_over_the_well_eV": {"r²SCAN+rVV10": 0.046, "HSE06+D3(BJ)": 0.053, "rev-vdW-DF2": 0.066, "RPBE+D3(0)": 0.088}}, "agreement": {"top_over_the_free_gas": "The 4 functionals span 0.098 eV (33% of r²SCAN+rVV10's value), and agree on the sign.", "well_over_the_free_gas": "The 4 functionals span 0.100 eV (29% of r²SCAN+rVV10's value), and agree on the sign."}, "the_gas's_vibrations_per_cm": {"about": "Harmonic, with the sheet held still, and negative where imaginary. Those under about 100 are within the noise.", "free": [4121], "at_the_top": [72, 145, 192, 454, 3784], "along_the_path": -39}, "what_zero_point_energy_would_add_to_the_top_eV": 0.033, "well_before_the_top": {"height_A": 0.77, "from_the_axis_A": 0.1, "tilt_degrees": 121, "own_bonds_A": ["F–H 0.942"], "closest_contacts_A": ["H to H 1.74", "H to H 1.88", "F to H 2.18", "F to H 2.22", "H to B 2.63"], "bader_charge_e": -0.04, "largest_move_of_a_sheet_atom_A": 0.63, "cell_moment_muB": 0, "gap_between_the_cells_levels_at_Γ_eV": {"r²SCAN+rVV10": 4.69, "HSE06+D3(BJ)": 5.43}}, "top_of_the_path": {"height_A": 0.35, "from_the_axis_A": 0.32, "tilt_degrees": 87, "own_bonds_A": ["F–H 0.943"], "closest_contacts_A": ["H to H 1.64", "H to H 1.77", "F to H 2.10", "F to H 2.11"], "bader_charge_e": -0.04, "widening_A": {"H": 0.05}, "largest_move_of_a_sheet_atom_A": 0.54, "cell_moment_muB": 0, "gap_between_the_cells_levels_at_Γ_eV": {"r²SCAN+rVV10": 4.66, "HSE06+D3(BJ)": 5.41}, "energy_of_deforming_the_sheet_alone_eV": 0.03}, "path": {"about": "In r²SCAN+rVV10 on the quicker settings, with the smearing's entropy. Here energies count from the first image, in which the gas is already near the sheet, at about -0.02 eV from the free gas. The images include the saddles that were climbed. The others are only roughly relaxed, on springs, and can lie a few per cent over those. Of two humps that mirror each other only one was climbed.", "images_height_A": [3.66, 3.13, 2.61, 2.12, 1.85, 1.59, 1.23, 0.82, 0.61, 0.35, -0.33, -0.87, -1.34, -1.54, -1.88, -2.12, -2.65, -3.16, -3.69], "images_eV": [0.0, -0.04, -0.08, -0.13, -0.19, -0.26, -0.33, -0.35, -0.31, -0.31, -0.33, -0.35, -0.31, -0.26, -0.19, -0.13, -0.09, -0.03, 0.0], "images_tilt_degrees": [136, 135, 141, 146, 148, 138, 127, 116, 99, 87, 68, 59, 55, 41, 29, 33, 35, 44, 43], "saddles": [{"height_A": 0.35, "eV": -0.31}]}, "structures": {"about": "Cartesian positions in Å, from r²SCAN+rVV10, of the guest and then of 30 of the sheet's atoms about its way.", "cell": [[14.99, 8.654, 0.0], [-14.99, 8.654, 0.0], [0.0, 0.0, 14.0]], "empty": ["B 3.13 -1.81 -0.07", "N 4.38 -2.53 -0.04", "N 3.16 -0.39 -0.11", "B 4.37 0.36 -0.10", "N -3.14 1.81 0.05", "B -1.90 2.53 0.03", "N -1.88 3.96 0.00", "B -0.63 4.69 -0.02", "N 0.62 4.03 -0.05", "B 3.15 2.55 -0.13", "N 4.37 1.81 -0.11", "B 1.87 4.70 -0.06", "N 3.13 3.97 -0.09", "N -1.87 -4.70 0.07", "B -0.63 -4.00 0.05", "N 0.62 -4.69 0.02", "B 1.87 -3.96 -0.01", "N 1.91 -2.54 -0.06", "B -4.38 -1.80 0.08", "N -3.18 -2.55 0.11", "N -4.37 -0.35 0.08", "B -3.14 0.38 0.07", "H -0.63 -2.80 0.07", "H -2.31 -2.05 0.13", "H -2.08 -0.18 0.08", "H -0.88 1.89 0.03", "H 0.62 3.02 -0.07", "H 2.11 1.95 -0.18", "H 2.29 0.12 -0.13", "H 1.04 -2.04 -0.07"], "well_before_the_top": ["F 0.14 -0.04 0.81", "H -0.53 0.42 0.32", "B 3.14 -1.81 0.37", "N 4.39 -2.53 0.25", "N 3.17 -0.39 0.42", "B 4.37 0.36 0.27", "N -3.15 1.82 -0.35", "B -1.92 2.54 -0.37", "N -1.88 3.96 -0.25", "B -0.62 4.69 -0.17", "N 0.63 4.02 -0.13", "B 3.15 2.54 0.14", "N 4.37 1.81 0.19", "B 1.88 4.69 -0.04", "N 3.13 3.97 0.04", "N -1.87 -4.69 0.04", "B -0.63 -4.00 0.14", "N 0.62 -4.69 0.20", "B 1.87 -3.96 0.27", "N 1.92 -2.55 0.42", "B -4.38 -1.81 -0.18", "N -3.17 -2.55 -0.13", "N -4.37 -0.35 -0.26", "B -3.16 0.38 -0.37", "H -0.63 -2.80 0.18", "H -2.29 -2.06 -0.14", "H -2.11 -0.18 -0.50", "H -0.90 1.91 -0.50", "H 0.64 3.02 -0.14", "H 2.11 1.95 0.17", "H 2.29 0.10 0.50", "H 1.06 -2.03 0.49"], "top_of_the_path": ["F 0.33 -0.16 0.39", "H -0.45 0.36 0.44", "B 3.14 -1.81 -0.30", "N 4.39 -2.54 -0.26", "N 3.17 -0.39 -0.33", "B 4.37 0.36 -0.25", "N -3.15 1.82 0.36", "B -1.93 2.55 0.40", "N -1.88 3.96 0.26", "B -0.62 4.69 0.18", "N 0.63 4.02 0.15", "B 3.15 2.54 -0.14", "N 4.37 1.81 -0.19", "B 1.88 4.69 0.04", "N 3.13 3.97 -0.04", "N -1.87 -4.69 0.02", "B -0.63 -4.00 -0.07", "N 0.62 -4.69 -0.13", "B 1.88 -3.96 -0.21", "N 1.92 -2.55 -0.30", "B -4.38 -1.81 0.21", "N -3.17 -2.55 0.20", "N -4.38 -0.35 0.28", "B -3.17 0.39 0.41", "H -0.63 -2.80 -0.09", "H -2.30 -2.06 0.24", "H -2.13 -0.18 0.58", "H -0.91 1.94 0.57", "H 0.64 3.02 0.17", "H 2.11 1.95 -0.19", "H 2.29 0.10 -0.31", "H 1.06 -2.03 -0.29"]}, "run_times": ["r²SCAN+rVV10 relaxations of the perfect sheet's unit in VASP, at eight lattice constants (2 atoms): 412 s on 8 vCPUs (AMD EPYC).", "starting structures, relaxed by the learned potential PET-MAD-S 1.6, 2 runs (94 atoms): 77 to 302 s each on 4 vCPUs (AMD EPYC, Intel Xeon).", "r²SCAN+rVV10 relaxation in VASP, with any trials of other spin states, 10 runs (94 to 96 atoms): 488 to 3,980 s each on 16 vCPUs (AMD EPYC, Intel Xeon).", "r²SCAN+rVV10 relaxation in VASP, with any trials of other spin states (2 atoms): 159 s on 8 vCPUs (Intel Xeon).", "a search for resting places and paths, by the learned potential PET-MAD-S 1.6 (96 atoms): 561 s on 8 vCPUs (AMD EPYC).", "r²SCAN+rVV10 relaxation of one image across its path, in VASP, 19 runs (96 atoms): 279 to 955 s each on 16 vCPUs (AMD EPYC, Intel Xeon).", "r²SCAN+rVV10 search for a saddle in VASP, with the guest's vibrations and any trials of other spin states there (96 atoms): 1,380 s on 16 vCPUs (Intel Xeon).", "single points in VASP, with any trials of other spin states, by r²SCAN+rVV10, rev-vdW-DF2, RPBE+D3(0), 3 runs (94 to 96 atoms): 794 to 1,190 s each on 16 vCPUs (AMD EPYC, Intel Xeon).", "single points in VASP, with any trials of other spin states, by r²SCAN+rVV10, HSE06+D3(BJ), 3 runs (94 to 96 atoms): 549 to 657 s each on 32 vCPUs (AMD EPYC, Intel Xeon).", "single points in VASP, with any trials of other spin states, by r²SCAN+rVV10 (94 atoms): 308 s on 16 vCPUs (Intel Xeon).", "the guest's vibrations by finite differences, in r²SCAN+rVV10, in VASP (2 atoms): 469 s on 8 vCPUs (AMD EPYC).", "single points in VASP, with any trials of other spin states, by r²SCAN+rVV10, rev-vdW-DF2, RPBE+D3(0) (2 atoms): 210 s on 8 vCPUs (AMD EPYC).", "single points in VASP, with any trials of other spin states, by r²SCAN+rVV10, HSE06+D3(BJ) (2 atoms): 156 s on 8 vCPUs (AMD EPYC).", "single points in VASP, with any trials of other spin states, by r²SCAN+rVV10 (2 atoms): 62 s on 8 vCPUs (AMD EPYC)."]}